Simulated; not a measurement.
{"formula": "KNa2Ag3P2", "space_group": "R-3m", "property": "band gap", "method": {"name": "HSE06, without phonons or spin–orbit coupling, but for the values that name the coupling", "program": "dft", "known_error": "In our tests on 80 compounds of Cu or Ag, HSE06 missed the measured gap by 0.35 eV on average, and was usually too narrow."}, "notes": ["Coordinates of k are in the reciprocal axes of the conventional cell."], "structure": {"cell": {"a": 5.671, "c": 19.927}, "sites": [["K", "3a", 0, 0, 0], ["Na", "6c", 0, 0, 0.4057], ["Ag", "9d", 0.5, 0, 0.5], ["P", "6c", 0, 0, 0.2587]], "relaxed_in": "r²SCAN", "starting_structure": "a calculated one, made by putting other elements into a structure from the Materials Project or the Crystallography Open Database and relaxing it with the learned potential PET-OMat"}, "values": {"band_gap_eV": 1.14, "gap_type": "indirect", "valence_top_at": "zone-boundary point k = (0, 0, 1.5)", "conduction_bottom_at": "zone-boundary point k = (0, 0.5, 1)", "least_direct_gap_eV": 1.24, "least_direct_gap_at": "zone-boundary point k = (0, 0, 1.5)", "band_gap_with_spin_orbit_eV": 1.12}, "ground_state": {"method": "r²SCAN", "program": "dft", "energy_above_hull_meV_per_atom": 0, "band_gap_eV": 0.88, "magnetic_order": "none"}, "notes_on_the_results": {"notes": ["The gap with spin–orbit coupling is HSE06's, less the 0.02 eV that the coupling takes from the gap in r²SCAN on this structure."]}, "run_times": {"this_property": ["HSE06 single point with band energies (8 atoms, 108 k-points, bands at 3 k-points): 19 s on 16 vCPUs (AMD EPYC).", "r²SCAN+SOC single point with band energies (8 atoms, 108 k-points, with a search for the band edges over many further k-points): 7 s on 16 vCPUs (AMD EPYC).", "Together these used 6.9 vCPU-minutes.", "Of these, the runs added for a study of the band edges with spin–orbit coupling (methods run: r²SCAN+SOC) used 1.9 vCPU-minutes.", "A calculation may also rest on runs that weren't added for it."]}}